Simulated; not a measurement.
{"formula": "BaBiO2I", "space_group": "Cmcm", "property": "dielectric response", "method": {"name": "r²SCAN perturbation theory, at 0 K", "program": "dft", "known_error": "In our tests of r²SCAN on salts of Pb or Bi, without spin–orbit coupling, the static permittivity was typically 17% from the measured one and up to 68% (12 crystals), and no electronic permittivity under 10 was compared with a measurement."}, "notes": ["The indices and the reflectance, at normal incidence, hold well below the gap and above the vibrations, and the polarisability is by Clausius and Mossotti's relation. A single permittivity is a mean over directions, and the single index and the reflectance follow from the mean electronic permittivity. The principal indices are listed lowest first, and the birefringence is their spread.", "Tensors have x along a and y in the plane of a and b, and a Born tensor is that of the atom at its site's listed position, with a row for each direction of the field.", "The listed frequencies are harmonic, at Γ and transverse, with each degenerate set given once. Stability away from Γ wasn't calculated.", "The remaining notes are on the crystal's structure and ground state.", "With spin–orbit coupling a gap in r²SCAN is usually too narrow, so it needn't be nearer the real one than the gap without."], "caution": "Some of these results are doubtful; see the notes after them.", "values": {"static_permittivity": 11.9, "electronic_permittivity": 4.36, "ionic_permittivity": 7.59, "refractive_index": 2.09, "principal_refractive_indices": [2.02, 2.067, 2.172], "birefringence": 0.152, "reflectance_below_the_gap": 0.124, "electronic_polarisability_Å3_per_formula_unit": 16.1, "static_permittivity_tensor": [[11.4, 0, 0], [0, 8.63, 0], [0, 0, 15.8]], "electronic_permittivity_tensor": [[4.27, 0, 0], [0, 4.08, 0], [0, 0, 4.72]], "born_charges_e": [{"site": "Ba", "mean": 2.82, "tensor": [[3.3, 0, 0], [0, 2.61, 0], [0, 0, 2.56]]}, {"site": "Bi", "mean": 3.62, "tensor": [[3.03, 0, 0], [0, 2.67, 0], [0, 0, 5.17]]}, {"site": "O", "mean": -2.51, "tensor": [[-2.47, 0, 0], [0, -1.91, 0.34], [0, 0.98, -3.15]]}, {"site": "I", "mean": -1.42, "tensor": [[-1.38, 0, 0], [0, -1.45, 0], [0, 0, -1.43]]}], "infrared_active_frequencies_cm-1": [54, 62, 69, 93, 100, 134, 219, 267, 349, 368, 528], "permittivity_that_each_adds": [0.88, 0.75, 0.83, 0.19, 0.3, 0.69, 0.04, 2.7, 0.83, 0.29, 0.1], "other_optical_frequencies_cm-1": [58, 72, 76, 80, 96, 106, 108, 151, 169, 176, 235, 313, 386, 394, 446, 511], "highest_polar_longitudinal_frequency_cm-1": 551}, "structure": {"cell": {"a": 6.11, "b": 14.274, "c": 5.864}, "sites": [["Ba", "4c", 0, 0.1009, 0.25], ["Bi", "4c", 0, 0.432, 0.25], ["O", "8e", 0.2785, 0, 0], ["I", "4c", 0, 0.7527, 0.25]], "relaxed_in": "r²SCAN", "starting_structure": "a measured one from the Crystallography Open Database"}, "ground_state": {"method": "r²SCAN", "program": "dft", "energy_above_hull_meV_per_atom": 0, "magnetic_order": "none"}, "notes_on_the_results": {"notes": ["The k-mesh may be coarse for the vibrations. It wasn't refined further, since a small error in their forces would change the static permittivity by under 4%.", "Of the 7.59 that the ions add to the mean permittivity, 2.70 comes from the vibration at 267 cm⁻¹ (kinetic energy 93% O), 0.88 from that at 54 cm⁻¹ (75% I and 16% Bi) and 0.83 from that at 69 cm⁻¹ (73% I and 22% Bi). The polar vibrations' mean frequency, weighted by what each adds and taken over inverse squares, is 97 cm⁻¹.", "The lowest optical vibration's kinetic energy is 75% I and 16% Bi, and the highest one's 97% O.", "The structure's symmetry forbids piezoelectricity.", "The remaining notes are on the crystal's structure and ground state.", "Without spin–orbit coupling, a wide gap in r²SCAN of an oxide of Bi is typically within about 10% of the measured edge of absorption."]}, "run_times": {"this_property": ["r²SCAN DFPT Γ-point phonons, permittivity and Born charges with their ground state (10 atoms, 36 k-points, further k-points of its own for the field's response): 23 s on 16 vCPUs (AMD EPYC)."]}}